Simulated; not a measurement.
{"formula": "C12H12ClNO2S3", "space_group": "P-1", "property": "Bader charges", "method": {"name": "r²SCAN+rVV10, with Bader's analysis of the density", "program": "our DFT code", "known_error": "In our tests on over 100 crystals, our DFT code's and VASP's mean charges of an element differed by 0.01 e in the median, and by about 0.3 e at most, in perchlorates, where our DFT code's match a calculation with all the electrons."}, "notes": ["Sites are numbered by element in the order of the structure's list, and are given only where an element's atoms differ by 0.05 e or more.", "A Bader charge is not an oxidation state: in a salt it's usually smaller, and in an alloy it also counts how the atoms share the space.", "Our own script averages the atoms' charges, and gives any maximum of the density on a bond between two like atoms of a non-metal or metalloid to those atoms."], "caution": "The crystal's structure or ground state is in some doubt; see the notes after the results.", "values": {"mean_charges_e": {"C": 0.08, "H": 0.12, "O": -1.28, "N": -1.33, "S": 0.59, "Cl": -0.25}, "charges_of_unlike_sites_e": {"C1": 0.02, "C2": 0.01, "C3": -0.03, "C4": 0.04, "C5": -0.21, "C6": -0.22, "C7": -0.2, "C8": 0.02, "C9": -0.03, "C10": 1.51, "C11": 0.03, "C12": 0.01, "H1": 0.1, "H2": 0.08, "H3": 0.09, "H4": 0.1, "H5": 0.06, "H6": 0.11, "H7": 0.06, "H8": 0.06, "H9": 0.55, "H10": 0.08, "H11": 0.09, "H12": 0.07, "O1": -1.35, "O2": -1.22, "S1": 0.28, "S2": 0.19, "S3": 1.29}, "mean_basin_volumes_Å3": {"C": 10.2, "H": 6.0, "O": 17.7, "N": 13.7, "S": 23.9, "Cl": 31.4}}, "structure": {"cell": {"a": 4.361, "b": 12.145, "c": 13.338, "alpha": 92.4, "beta": 95.84, "gamma": 95.81}, "sites": [["C", "2i", 0.0224, 0.1491, 0.0888], ["C", "2i", 0.0339, 0.4294, 0.8376], ["C", "2i", 0.0661, 0.9528, 0.8706], ["C", "2i", 0.0797, 0.0156, 0.2189], ["C", "2i", 0.0844, 0.2051, 0.5769], ["C", "2i", 0.0975, 0.7391, 0.0645], ["C", "2i", 0.1, 0.3708, 0.4463], ["C", "2i", 0.1385, 0.8265, 0.006], ["C", "2i", 0.2634, 0.22, 0.1427], ["C", "2i", 0.2876, 0.7374, 0.163], ["C", "2i", 0.3184, 0.0875, 0.2697], ["C", "2i", 0.4111, 0.1895, 0.2325], ["H", "2i", 0.0087, 0.9366, 0.2483], ["H", "2i", 0.1521, 0.6384, 0.5675], ["H", "2i", 0.1679, 0.8072, 0.43], ["H", "2i", 0.1837, 0.1791, 0.6493], ["H", "2i", 0.1772, 0.1623, 0.515], ["H", "2i", 0.1918, 0.4547, 0.4311], ["H", "2i", 0.2003, 0.31, 0.4005], ["H", "2i", 0.2534, 1.0087, 0.91], ["H", "2i", 0.2925, 0.6308, 0.2845], ["H", "2i", 0.3206, 0.8894, 0.0385], ["H", "2i", 0.341, 0.2999, 0.1158], ["H", "2i", 0.3994, 0.7564, 0.7272], ["O", "2i", 0.4459, 0.6376, 0.4089], ["O", "2i", 0.4959, 0.8073, 0.198], ["N", "2i", 0.1937, 0.6434, 0.2118], ["S", "2i", 0.1613, 0.3807, 0.9547], ["S", "2i", 0.1774, 0.548, 0.7984], ["S", "2i", 0.2015, 0.351, 0.5773], ["Cl", "2i", 0.5072, 0.0492, 0.3816]], "relaxed_in": "r²SCAN+rVV10", "starting_structure": "a measured one from the Crystallography Open Database"}, "ground_state": {"method": "r²SCAN+rVV10", "program": "our DFT code", "energy_above_hull_meV_per_atom": 237, "magnetic_order": "none"}, "notes_on_the_results": {"notes": ["The remaining notes are on the crystal's structure and ground state.", "In our tests on crystals of molecules, so narrow a gap in r²SCAN+rVV10 was typically 25 to 40% narrower than HSE06's, which may itself be too narrow."]}, "run_times": {"this_property": ["Our DFT code, r²SCAN+rVV10 single point with Bader charges (62 atoms, 64 k-points): 29 s on 16 vCPUs (AMD EPYC)."]}}